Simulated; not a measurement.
{"material": "amorphous As₃₆Se₆₄", "family": "infrared chalcogenide glasses", "design": {"base": "Se", "second": "As", "second_percent": 36, "third": null, "third_percent": 0, "fourth": null, "fourth_percent": 0}, "nominal_atomic_percent": {"As": 36.0, "Se": 64.0}, "method": "One cell of this glass, which learned potentials quenched from the melt and DFT then relaxed. One cell's values scatter about the glass's. The melts were cooled under a load, which was chosen to bring six trial glasses near their measured densities. So fast a quench leaves more disorder than a real glass has, and the composition may really crystallise or unmix. VASP then calculated the cells in r²SCAN+rVV10 at one k-point, without spin. A cell counts as relaxed if no force is over 0.15 eV/Å. A learned potential proposes how the ions follow a strain or a field, and directions in which it slides are pinned. That can leave one cell's modulus a fifth too high. The moduli are Voigt's averages, an upper bound. Neighbours are counted within 0.4 Å of the sum of their covalent radii but not across four-membered rings, and their means are over the atoms. The mean bond length averages each kind of bond's median. The formation energy is from the elements' crystals and molecules, whose runs had their own cutoff and k-meshes, with no correction. The electrons' responses are plain r²SCAN's. The spectrum is of independent electrons on a finer mesh, with the empty bands raised by HSE06's shift. Tauc's line is fitted where α is 100,000 to 400,000 per cm. The index is at 1550 nm, from that spectrum alone. The index leaves out the defects' absorption, below the Tauc gap or under 0.25 eV in r²SCAN. A nearly gapless cell's index can be a fifth from the others'.", "check_against_measurements": {"summary": "Against measurements on chalcogenide films and glasses, this method's mean error, and its root-mean-square error in a change, were: density 3% low and 4% (32 cases, and 1 with no value); Young's modulus 14% low and 20% (32 cases); index 7% high and 11% (18 cases); dielectric constant κ 4% high and 24% (8 cases, and 2 with no value); Tauc gap 22% low and 29% (27 cases). Over amorphous materials of all sorts, they were 1% high and 2% for 50 bond lengths, and 1% high and 13% for 53 coordination numbers. Between like materials the Tauc gap did no better than predicting no change. There were too few cases to judge dielectric constant κ. No formation energy or thermal conductivity was compared.", "properties": {"density": {"bar": "met", "least_change_taken_as_resolved": "10%"}, "Young's modulus": {"bar": "missed, with an error in a change of 20%, against a bar of 13% and 44% for predicting no change", "least_change_taken_as_resolved": "22%"}, "refractive index": {"bar": "missed, with an error in a change of 11%, against a bar of 3.5% and 22% for predicting no change", "least_change_taken_as_resolved": "13%"}, "mean bond length": {"bar": "missed, with an error in a change of 2.7% among films, against a bar of 2% and 22% for predicting no change", "least_change_taken_as_resolved": "4%"}, "mean coordination number": {"bar": "missed, with an error in a change of 13% (15% among films), against a bar of 10% and 69% for predicting no change", "least_change_taken_as_resolved": "17%"}}, "failed": {"Tauc gap, between like materials": "an error in a change of 29%, against a bar of 9% and 24% for predicting no change"}}, "atoms_in_the_cell": {"As": 36, "Se": 64}, "density_g_per_cm3": 4.353, "youngs_modulus_gpa": 13.892, "mean_coordination": 2.36, "mean_bond_length_angstrom": 2.415, "formation_energy_ev_per_atom": -0.03, "bulk_modulus_gpa": 12.612, "shear_modulus_gpa": 5.276, "failures": [], "structure_from_the_learned_potential": {"cubic_cell_side_angstrom": 14.288, "positions_angstrom": {"As": [[0.695, 6.352, 5.764], [5.459, 9.147, 4.815], [11.004, 6.922, 3.066], [6.042, 1.677, 6.309], [11.68, 10.408, 3.363], [8.69, 11.192, 8.781], [9.622, 5.44, 7.123], [0.023, 4.724, 0.243], [14.114, 12.833, 14.202], [13.305, 9.445, 10.681], [6.743, 8.798, 8.108], [14.188, 2.992, 10.47], [11.507, 10.935, 6.584], [10.721, 3.211, 4.756], [10.197, 8.271, 9.225], [11.734, 1.149, 1.482], [7.742, 5.211, 11.293], [1.434, 0.405, 8.647], [2.799, 10.092, 2.451], [10.612, 5.49, 13.846], [13.766, 4.008, 3.285], [1.457, 6.093, 11.44], [1.253, 9.523, 13.33], [3.434, 13.315, 13.44], [5.5, 12.809, 4.269], [8.746, 14.019, 0.646], [10.134, 14.003, 10.79], [1.502, 11.594, 9.101], [4.171, 0.954, 1.68], [4.173, 6.473, 7.09], [0.376, 12.613, 5.822], [4.77, 5.588, 13.247], [4.874, 3.993, 4.117], [9.409, 10.84, 12.075], [2.894, 7.625, 2.716], [3.856, 13.997, 8.49]], "Se": [[10.724, 12.193, 4.63], [10.731, 2.024, 10.34], [4.005, 4.386, 0.885], [7.272, 14.057, 5.394], [9.794, 8.907, 3.622], [6.555, 6.996, 14.058], [6.949, 3.703, 5.299], [1.335, 9.339, 9.899], [5.88, 13.571, 2.013], [13.041, 9.65, 5.238], [10.55, 0.716, 13.648], [8.178, 10.459, 14.098], [1.72, 4.167, 12.909], [0.58, 2.755, 1.566], [3.451, 8.585, 13.557], [2.063, 8.166, 4.914], [6.683, 11.154, 7.479], [4.287, 10.325, 0.593], [1.924, 6.096, 7.82], [11.588, 7.347, 0.709], [5.276, 7.429, 3.126], [12.759, 11.831, 10.8], [6.888, 0.619, 9.401], [12.878, 13.325, 1.907], [12.377, 3.878, 13.352], [7.403, 11.051, 10.798], [6.741, 7.353, 11.732], [1.462, 4.384, 4.601], [9.896, 4.112, 1.419], [4.374, 8.521, 8.355], [7.158, 7.852, 5.927], [4.085, 1.802, 4.904], [10.397, 5.857, 9.381], [12.964, 12.602, 7.539], [0.092, 7.412, 12.952], [6.088, 3.8, 12.28], [4.601, 1.126, 13.604], [1.735, 2.77, 8.91], [13.829, 5.365, 10.151], [4.716, 1.347, 10.013], [8.912, 5.779, 2.733], [3.701, 12.096, 9.994], [12.309, 11.554, 13.11], [12.568, 2.14, 8.891], [12.496, 8.729, 8.549], [4.795, 4.765, 8.724], [2.159, 11.282, 6.798], [0.638, 9.842, 1.413], [1.104, 0.565, 6.273], [11.729, 4.952, 6.119], [7.06, 5.381, 8.94], [1.652, 13.782, 11.805], [5.956, 3.635, 2.002], [10.253, 1.683, 6.534], [12.779, 2.054, 4.324], [9.465, 13.455, 8.494], [14.159, 0.587, 12.923], [6.789, 10.842, 3.675], [7.999, 0.597, 11.548], [9.683, 0.622, 2.684], [8.808, 3.176, 7.701], [9.528, 11.775, 1.198], [2.333, 13.629, 1.257], [10.327, 8.575, 11.615]]}}, "structure_relaxed_by_dft": {"cubic_cell_side_angstrom": 14.353, "positions_angstrom": {"As": [[0.686, 6.264, 5.897], [5.351, 9.346, 4.71], [11.029, 7.125, 2.859], [6.198, 1.751, 6.395], [11.659, 10.57, 3.483], [8.65, 11.354, 8.899], [9.753, 5.478, 7.152], [0.047, 4.772, 0.253], [14.193, 12.782, 14.349], [13.286, 9.628, 10.911], [6.804, 8.847, 8.003], [0.44, 2.604, 10.305], [11.443, 11.127, 6.788], [10.879, 3.195, 4.825], [10.338, 8.412, 9.164], [11.915, 1.185, 1.502], [7.767, 5.407, 11.325], [1.834, 0.177, 8.327], [2.079, 9.991, 2.506], [10.59, 5.304, 13.861], [13.931, 3.977, 3.313], [1.335, 5.945, 11.419], [0.777, 9.132, 13.561], [3.725, 13.458, 13.418], [5.569, 13.037, 4.166], [8.891, 14.304, 0.589], [10.144, 14.102, 10.66], [1.49, 11.535, 9.265], [4.086, 1.011, 1.773], [4.204, 6.486, 7.17], [0.412, 12.26, 5.813], [4.801, 5.787, 13.355], [5.012, 4.132, 4.227], [9.392, 11.01, 12.111], [2.697, 7.591, 2.762], [4.277, 13.822, 8.582]], "Se": [[10.618, 12.282, 4.793], [11.151, 1.917, 10.215], [4.037, 4.619, 0.965], [7.334, 14.133, 5.443], [9.733, 9.074, 3.292], [6.505, 7.343, 14.064], [7.118, 3.734, 5.329], [1.343, 9.428, 10.39], [6.073, 13.986, 2.01], [12.733, 9.588, 5.464], [10.795, 0.778, 13.715], [8.166, 10.664, 14.153], [1.746, 4.155, 13.025], [0.724, 2.799, 1.588], [3.029, 8.345, 13.817], [2.021, 8.094, 5.03], [6.808, 11.208, 7.401], [3.37, 10.447, 0.51], [1.961, 6.054, 7.932], [11.318, 7.39, 0.42], [5.112, 7.677, 2.971], [12.793, 12.015, 10.923], [6.907, 1.709, 9.792], [13.017, 13.398, 1.981], [12.5, 3.864, 13.418], [7.333, 11.295, 10.92], [6.712, 7.556, 11.738], [1.503, 4.353, 4.691], [9.992, 4.125, 1.566], [4.438, 8.543, 8.409], [7.022, 7.95, 5.783], [4.185, 1.982, 5.062], [10.516, 6.002, 9.386], [13.108, 12.764, 7.479], [14.006, 7.096, 12.722], [6.2, 4.012, 12.466], [4.387, 1.4, 13.771], [1.991, 2.564, 8.416], [13.989, 4.863, 10.071], [4.753, 0.978, 10.393], [8.992, 5.858, 2.766], [3.794, 11.884, 9.97], [12.233, 11.78, 13.203], [13.054, 1.8, 8.832], [12.709, 8.844, 8.712], [4.872, 4.772, 8.795], [1.934, 10.809, 7.013], [0.011, 9.154, 1.572], [1.614, 14.351, 5.938], [11.874, 4.996, 6.153], [7.106, 5.498, 8.942], [1.816, 13.692, 11.894], [5.955, 3.735, 2.06], [10.529, 1.733, 6.691], [12.927, 2.008, 4.343], [9.239, 13.665, 8.461], [0.141, 0.478, 13.12], [6.724, 10.987, 3.555], [8.324, 1.196, 11.58], [9.848, 0.638, 2.699], [8.979, 3.179, 7.707], [9.446, 12.003, 1.232], [2.609, 13.44, 1.224], [10.266, 8.698, 11.561]]}}, "run_times": ["melt and quench on a learned NEP in LAMMPS, and an anneal on PET-MAD-S 1.6, 6 runs (100 atoms): 827 to 885 s each on 4 vCPUs (AMD EPYC, Intel Xeon).", "r²SCAN+rVV10 relaxation in VASP, 6 runs (100 atoms): 486 to 1,568 s each on 16 vCPUs (AMD EPYC).", "r²SCAN response to a field in VASP, 4 runs (100 atoms): 965 to 2,061 s each on 16 vCPUs (AMD EPYC).", "r²SCAN+rVV10 force constants in VASP, 4 runs (100 atoms): 371 to 847 s each on 16 vCPUs (AMD EPYC, Intel Xeon).", "r²SCAN+rVV10 elastic constants in VASP, 6 runs (100 atoms): 605 to 753 s each on 16 vCPUs (AMD EPYC, Intel Xeon).", "HSE06 levels in VASP, 4 runs (100 atoms): 133 to 297 s each on 16 vCPUs (AMD EPYC).", "r²SCAN optical spectrum in VASP, 4 runs (100 atoms): 310 to 749 s each on 16 vCPUs (AMD EPYC, Intel Xeon)."]}